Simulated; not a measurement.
{"formula": "CsNO3", "space_group": "P3_1", "property": "relaxed structure and ground state", "method": {"name": "r²SCAN+D4", "program": "dft", "in_general": "The crystal is relaxed with density functional theory in a plane-wave PAW code, using r²SCAN+D4, with spin. That is r²SCAN, a meta-GGA functional, with the D4 correction for dispersion forces. DFT starts from a learned potential's guess (PET-MAD or PET-OMat) where that lies near the starting structure, and from the starting structure too where the guess goes far. A few collinear magnetic orders are tried wherever a moment survives, and the relaxation keeps the starting symmetry unless such an order lowers it. All this is at 0 K, for perfectly ordered crystals, without zero-point energy, spin–orbit coupling or a Hubbard U. D4 adds an attraction between pairs of atoms, whose strength goes by their elements, their numbers of neighbours and their estimated charges, and a term for triples. For many elements the pairs' strength can change abruptly with the number of neighbours, which put steps of up to 40 meV per atom in the energies of their measured crystals as we scaled the cells. Such steps turned up with Be, Na, Mg, K, Ca, Cr, Mn, Fe, Co, Ni, Rb, Sr, Tc, Ru, Pd, In, Sn, Cs, Ba, Eu, Re, Os, Tl and Pb, though seldom with some of them. Smaller ones, of up to about 7 meV per atom, also turned up with some of the other elements, most often Mo and W."}, "notes": ["The dispersion term of r²SCAN+D4 can change abruptly with an atom's number of neighbours. As we scaled measured crystals' cells, this put steps of up to 5 meV per atom in the energies of some with Cs. We didn't check this crystal or its elements' references for such a step. One could make its cell and energy wrong."], "values": {"volume_Å3_per_atom": 17.28, "density_g_per_cm3": 3.75, "formation_energy_eV_per_atom": -1.106, "band_gap_eV": 4.0, "least_direct_gap_eV": 4.01, "magnetic_order": "none"}, "structure": {"cell": {"a": 10.823, "c": 7.668}, "sites": [["Cs", "3a", 0.0985, 0.2208, 0], ["Cs", "3a", 0.1098, 0.555, 0.3501], ["Cs", "3a", 0.4454, 0.2297, 0.3718], ["N", "3a", 0.0964, 0.8983, 0.1348], ["N", "3a", 0.1362, 0.5985, 0.8249], ["N", "3a", 0.4676, 0.2268, 0.9037], ["O", "3a", 0.0123, 0.2346, 0.4288], ["O", "3a", 0.0685, 0.8171, 0.2626], ["O", "3a", 0.0761, 0.4678, 0.7976], ["O", "3a", 0.1021, 0.6484, 0.9518], ["O", "3a", 0.1099, 0.1056, 0.3767], ["O", "3a", 0.2336, 0.6835, 0.7234], ["O", "3a", 0.4219, 0.309, 0.9424], ["O", "3a", 0.4231, 0.1481, 0.7727], ["O", "3a", 0.5609, 0.2233, -0.0009]], "relaxed_in": "r²SCAN+D4", "starting_structure": "a calculated one from the Materials Project", "before_relaxation": {"space_group": "P3_1", "cell": {"a": 10.846, "c": 7.681}, "sites": [["Cs", "3a", 0.099, 0.2217, 0], ["Cs", "3a", 0.1089, 0.5537, 0.3512], ["Cs", "3a", 0.4451, 0.2305, 0.3765], ["N", "3a", 0.0977, 0.8997, 0.1348], ["N", "3a", 0.136, 0.5983, 0.8257], ["N", "3a", 0.4677, 0.2278, 0.9083], ["O", "3a", 0.0091, 0.2324, 0.4275], ["O", "3a", 0.0718, 0.8179, 0.2624], ["O", "3a", 0.0745, 0.4668, 0.8003], ["O", "3a", 0.103, 0.6503, 0.9523], ["O", "3a", 0.1097, 0.1049, 0.3781], ["O", "3a", 0.2337, 0.6821, 0.7225], ["O", "3a", 0.4222, 0.3107, 0.9466], ["O", "3a", 0.4229, 0.1486, 0.7768], ["O", "3a", 0.561, 0.224, 0.0044]]}}, "notes_on_the_results": {"notes": ["Relaxed CsNO₃: space group P3_1, 45 atoms in the primitive cell, 17.28 Å³ per atom, 3.75 g/cm³", "Neighbours: Cs1 and Cs3 have 12 O at 3.11 to 3.55 Å [more O from 4.15 Å]. Cs2 has 11 O at 3.14 to 3.53 Å [1 more O at 3.72 Å]. N1, N2 and N3 have 3 O at 1.24 to 1.26 Å. O1, O2, O4, O5, O6, O7, O8 and O9 have 1 N at 1.25 to 1.26 Å and 4 Cs at 3.11 to 3.55 Å. O3 has 1 N at 1.24 Å and 3 Cs (1 at 3.14, 1 at 3.20 and 1 at 3.53 Å). The shortest Cs–N distance is 3.57 Å.", "Formation energy: −1.106 eV per atom, from bcc Cs (space group Im-3m), N₂ molecules and O₂ molecules.", "Magnetism: no moments survive from a start with parallel spins.", "Band gap (r²SCAN+D4): 4.00 eV, indirect, from Γ to L. The least direct gap is 4.01 eV, at L."]}, "run_times": {"this_calculation": ["The learned potential PET-MAD, first guess at the structure, which DFT may not use (45 atoms): 22 s on 4 vCPUs (Intel Xeon).", "r²SCAN+D4 single point, 2 runs (45 atoms): 13 s (12 k-points, spin-polarised) and 18 s (48 k-points) on 16 vCPUs (AMD EPYC).", "r²SCAN+D4 relaxation (45 atoms, 12 k-points, 5 steps): 23 s on 16 vCPUs (AMD EPYC).", "r²SCAN+D4 single point with band energies, 2 runs (45 atoms, 12 k-points): 23 s (bands at 28 k-points) and 29 s (bands at 16 k-points) on 16 vCPUs (AMD EPYC).", "Together these used 30 vCPU-minutes."]}}